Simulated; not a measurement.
{"formula": "Ba3Rh7B2", "space_group": "R-3m", "property": "orbital make-up of the electronic states", "method": {"name": "r²SCAN, with Löwdin's projections of the states", "program": "our DFT code", "known_error": "In our tests on 61 crystals, our DFT code and VASP agreed within 0.05 eV on a centre and 1 point on a share nine times in ten, but another choice of orbitals often changes a share by 10 to 60% of itself, and typically moves a centre by 0.1 eV, or by 0.3 for an early metal's d and 0.7 for a metal's p."}, "notes": ["Our DFT code projects the states on free atoms' orbitals, made orthogonal by Löwdin's method, and our own script averages over energy, so counts and shares are approximate.", "A shell's centre is the mean energy of the middle 80% of its filled states, over all its element's atoms, and its marks are the means around their 10% and 90% points. Its count includes its share of the bonds, so a formally empty shell has one too.", "Energies are from the Fermi level, and states are counted down to −12 eV, or −17 for Ba 5p and B 2p. A shell may have gaps between its marks, so its centre is a mean and needn't be a level. Weight in a distant band can pull a mark far out, and the centre too.", "Densities of states are of both spins, and are converged to about 5%, except beside narrow peaks and in dips. Those at the Fermi level are averaged over about 0.1 eV, so beside a steep edge they take in its tail.", "The rest of the states lies in shells that aren't named, such as most elements' outer s, or in no orbital, as between the atoms. Most metals' empty p shells aren't projected on, so their neighbours' counts and shares take in part of that weight.", "The empty d shell of Ba is projected on for the shares, and not for the counts.", "The d shell of Ba is wide enough to take in part of the neighbours' states, so its weight at the Fermi level can be too high.", "These states are calculated without spin–orbit coupling, which would split Ba 5p."], "structure": {"cell": {"a": 5.632, "c": 22.891}, "sites": [["Ba", "3a", 0, 0, 0], ["Ba", "6c", 0, 0, 0.1446], ["Rh", "3b", 0, 0, 0.5], ["Rh", "18h", 0.1603, 0.8397, 0.3966], ["B", "6c", 0, 0, 0.3304]], "relaxed_in": "r²SCAN", "starting_structure": "a calculated one from the Open Quantum Materials Database"}, "values": {"filled_shells": {"Ba 5p": {"electrons_per_atom": 5.9, "centre_eV": -12.98, "lower_mark_eV": -14.0, "upper_mark_eV": -11.0}, "Rh 4d": {"electrons_per_atom": 8.4, "centre_eV": -2.01, "lower_mark_eV": -4.2, "upper_mark_eV": -0.5}, "B 2p": {"electrons_per_atom": 2.3, "centre_eV": -3.96, "lower_mark_eV": -5.5, "upper_mark_eV": -1.3}}, "states_at_the_fermi_level_per_eV_per_atom": 0.52, "mean_states_per_eV_per_atom_in_ranges_from_the_fermi_level": {"−1.5 to 0 eV": 1.44, "−0.3 to 0 eV": 0.72, "0 to 0.3 eV": 0.5, "0 to 1.5 eV": 0.4}, "shares_at_the_fermi_level_percent": {"Rh 4d": 71, "Ba 5d": 12, "B 2p": 6, "the rest": 12}, "states_at_the_fermi_level_per_eV_per_atom_of_its_element": {"Ba 5d": 0.24, "Rh 4d": 0.63, "B 2p": 0.18}}, "ground_state": {"method": "r²SCAN", "program": "our DFT code", "energy_above_hull_meV_per_atom": 0, "magnetic_order": "none"}, "notes_on_the_results": {"notes": ["Within 1.5 eV of the Fermi level the density of states, per eV and atom and averaged over about 0.1 eV, is highest (2.15) at −0.50 eV. It stays above half of that from −2.53 to −0.33 eV, which reaches beyond those 1.5 eV. Within 1.5 eV of the Fermi level it is lowest (0.21) at the upper end of that range."]}, "run_times": {"this_property": ["Our DFT code, r²SCAN single point with density of states, 2 runs (12 atoms, 8×8×8 k-mesh, 14×14×14 k-mesh for the density of states): 30 to 40 s each on 16 vCPUs (AMD EPYC).", "Of these, the runs added for the analysis of the shells (methods run: r²SCAN) used 11 vCPU-minutes.", "Of these, the runs added for the analysis of the Fermi level (methods run: r²SCAN) used 8.0 vCPU-minutes.", "A calculation may also rest on runs that weren't added for it."]}}